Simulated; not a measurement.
{"formula": "CdZn3O4", "space_group": "P3m1", "property": "dielectric response", "method": {"name": "r²SCAN perturbation theory, at 0 K", "program": "dft", "known_error": "In our tests against measurements, in r²SCAN, electronic permittivities of main-group and closed-shell compounds were typically 4% too high (65 crystals), and static ones under 20 were 4% off (85, mostly measured at room temperature)."}, "notes": ["In our tests on crystals that have gaps under 1.5 eV and no Pb or Bi, the electronic permittivity was up to 40% off.", "The indices and the reflectance, at normal incidence, hold well below the gap and above the vibrations, and the polarisability is by Clausius and Mossotti's relation. A single permittivity is a mean over directions, and the single index and the reflectance follow from the mean electronic permittivity. The principal indices are listed lowest first, and the birefringence is their spread.", "Tensors have x along a and y in the plane of a and b, and a Born tensor is that of the atom at its site's listed position, with a row for each direction of the field. An element's sites are numbered in the structure's order.", "The listed frequencies are harmonic, at Γ and transverse, with each degenerate set given once. Stability away from Γ wasn't calculated.", "The static permittivity is for a cell that keeps its shape, so it leaves out any part from a piezoelectric strain.", "The remaining notes are on the crystal's structure and ground state.", "The gap of an oxide of Zn, Cd, In or tetravalent Sn in r²SCAN is often half the real one."], "caution": "Some of these results are doubtful; see the notes after them.", "values": {"static_permittivity": 10.4, "electronic_permittivity": 5.27, "ionic_permittivity": 5.11, "refractive_index": 2.3, "principal_refractive_indices": [2.276, 2.276, 2.334], "birefringence": 0.058, "reflectance_below_the_gap": 0.155, "electronic_polarisability_Å3_per_formula_unit": 14.4, "static_permittivity_tensor": [[10.4, 0, 0], [0, 10.4, 0], [0, 0, 10.4]], "electronic_permittivity_tensor": [[5.18, 0, 0], [0, 5.18, 0], [0, 0, 5.45]], "born_charges_e": [{"site": "Cd", "mean": 2.15, "tensor": [[2.18, 0, 0], [0, 2.18, 0], [0, 0, 2.09]]}, {"site": "Zn1", "mean": 2.22, "tensor": [[2.12, 0, 0], [0, 2.12, 0], [0, 0, 2.42]]}, {"site": "Zn2", "mean": 2.17, "tensor": [[2.15, 0, 0], [0, 2.15, 0], [0, 0, 2.21]]}, {"site": "Zn3", "mean": 2.18, "tensor": [[2.14, 0, 0], [0, 2.14, 0], [0, 0, 2.26]]}, {"site": "O1", "mean": -2.2, "tensor": [[-2.17, 0, 0], [0, -2.17, 0], [0, 0, -2.25]]}, {"site": "O2", "mean": -2.22, "tensor": [[-2.16, 0, 0], [0, -2.16, 0], [0, 0, -2.34]]}, {"site": "O3", "mean": -2.23, "tensor": [[-2.14, 0, 0], [0, -2.14, 0], [0, 0, -2.41]]}, {"site": "O4", "mean": -2.08, "tensor": [[-2.12, 0, 0], [0, -2.12, 0], [0, 0, -1.99]]}], "infrared_active_frequencies_cm-1": [44, 65, 86, 161, 184, 249, 360, 374, 385, 386, 404, 516, 552, 578], "permittivity_that_each_adds": [0.03, 0.0, 0.0, 0.0, 0.04, 0.0, 3.1, 0.11, 1.56, 0.06, 0.13, 0.05, 0.0, 0.0], "other_optical_frequencies_cm-1": [], "highest_polar_longitudinal_frequency_cm-1": 581}, "structure": {"cell": {"a": 3.299, "c": 10.877}, "sites": [["Cd", "1a", 0, 0, 0], ["Zn", "1a", 0, 0, 0.4951], ["Zn", "1b", "1/3", "2/3", 0.2587], ["Zn", "1b", "1/3", "2/3", 0.7311], ["O", "1a", 0, 0, 0.2029], ["O", "1a", 0, 0, 0.6755], ["O", "1b", "1/3", "2/3", 0.4393], ["O", "1b", "1/3", "2/3", 0.9098]], "relaxed_in": "r²SCAN", "starting_structure": "a calculated one from the Materials Project"}, "ground_state": {"method": "r²SCAN", "program": "dft", "energy_above_hull_meV_per_atom": 56, "magnetic_order": "none"}, "notes_on_the_results": {"notes": ["The k-mesh may be coarse for the vibrations. It wasn't refined further, since a small error in their forces would change the static permittivity by under 4%.", "The least direct gap is only 0.59 eV in r²SCAN, whose gaps are usually too narrow, so the electronic permittivity and the figures that grow with it may be too large. In our tests r²SCAN's ε∞ was 7% above measurement in GaAs, but 29% in Cu₂O, whose band edge has d states.", "Of the 5.11 that the ions add to the mean permittivity, 3.10 comes from the vibration at 360 cm⁻¹ (kinetic energy 81% O and 19% Zn) and 1.56 from that at 385 cm⁻¹ (82% O and 14% Zn). The polar vibrations' mean frequency, weighted by what each adds and taken over inverse squares, is 370 cm⁻¹. That leaves out those under 360 cm⁻¹, which together add only 0.08.", "The lowest optical vibration's kinetic energy is 50% Cd, 36% Zn and 14% O, and the highest one's 92% O.", "The remaining notes are on the crystal's structure and ground state.", "Another structure of this formula, one from Alexandria in space group Pmn2_1, lies 31 meV per atom below the crystal."]}, "run_times": {"this_property": ["r²SCAN DFPT Γ-point phonons, permittivity and Born charges with their ground state (8 atoms, 484 k-points, 2,800-point k-mesh for the density and further k-points of its own for the field's response): 2.8 min on 16 vCPUs (AMD EPYC)."]}}